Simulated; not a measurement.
{"formula": "Y2RuGe2", "space_group": "C2/m", "property": "Bader charges", "method": {"name": "r²SCAN, with Bader's analysis of the density", "program": "our DFT code", "known_error": "In our tests on over 100 crystals, our DFT code's and VASP's mean charges of an element differed by 0.01 e in the median, and by about 0.3 e at most, in perchlorates, where our DFT code's match a calculation with all the electrons."}, "notes": ["Sites are numbered by element in the order of the structure's list, and are given only where an element's atoms differ by 0.05 e or more.", "A Bader charge is not an oxidation state: in a salt it's usually smaller, and in an alloy it also counts how the atoms share the space.", "Our own script averages the atoms' charges, and gives any maximum of the density on a bond between two like atoms of a non-metal or metalloid to those atoms.", "Electrons between the atoms, as in an electride, count as an atom's unless the density has a maximum there."], "caution": "The crystal's structure or ground state is in some doubt; see the notes after the results.", "structure": {"cell": {"a": 10.766, "b": 4.279, "c": 10.181, "beta": 118.37}, "sites": [["Y", "4i", 0.0005, 0, 0.1727], ["Y", "4i", 0.1841, 0, 0.6111], ["Ru", "4i", 0.2707, 0, 0.1278], ["Ge", "4i", 0.3532, 0, 0.9353], ["Ge", "4i", 0.4893, 0, 0.6247]], "relaxed_in": "r²SCAN", "starting_structure": "a calculated one from the Materials Project"}, "values": {"mean_charges_e": {"Y": 1.61, "Ru": -1.08, "Ge": -1.07}, "charges_of_unlike_sites_e": {"Ge1": -0.61, "Ge2": -1.54}, "mean_basin_volumes_Å3": {"Y": 16.4, "Ru": 22.5, "Ge": 23.9}}, "ground_state": {"method": "r²SCAN", "program": "our DFT code", "energy_above_hull_meV_per_atom": 1, "magnetic_order": "ferromagnetic", "kind_of_order_is_decided_in_this_method": false}, "notes_on_the_results": {"notes": ["The remaining notes are on the crystal's structure and ground state.", "The magnetic order is undecided, since the lowest states are too close to rank with confidence. DFT often gives a metal weak moments that the real one lacks, so this one's may not be real."]}, "run_times": {"this_property": ["Our DFT code, r²SCAN single point with Bader charges (10 atoms, 480 k-points, spin-polarised): 66 s on 16 vCPUs (AMD EPYC)."]}}